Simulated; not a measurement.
{"material": "Cmcm Fe₃Al₂Si₄(010) on Pnma Co₂Si(001)", "family": "joints between two conductors", "design": {"substrate": "Co2Si", "film": "Fe3Al2Si4", "fit": 1}, "method": "One abrupt interface between two stoichiometric slabs in vacuum, at 0 K, with the film strained to the substrate. Indices are on the axes of each space group's standard setting. Each crystal was relaxed beforehand in r²SCAN+rVV10 in VASP. The learned potential PET-MAD ranked its faces and endings, and with D3 chose the arrangement, and but for magnetic metals and some other magnets set the film's thinning and inner displacements and each slab's far face, which DFT holds as they are. r²SCAN+rVV10 in our DFT code (PAW, 480 eV, dipole correction) relaxed up to 6 Å on each side of the interface, and the same atoms of each slab alone, for up to three pairs of endings. The values are those of the pair with the highest work of separation less the cost of its two cuts, which is the potential's less what the bare slabs gain in DFT.", "check_against_measurements": {"summary": "The works were compared with published values for 30 pairs. The 6 pairs of solid elements, whose values rest on estimated surface energies, were 0.27 J/m² off (root mean square), but the 24 of a metal on a carbide, nitride or boride, mostly measured as liquid drops and then raised by 28% (the median by which the solid metals' calculated surface energies exceed their liquids' measured surface tensions), were 1.3 J/m² too high on average, and their differences hardly beat predicting none (1.15 against 1.26 J/m²). The work functions of 41 faces, nearly all of elements, were 0.31 eV off, and 0.11 eV too low on average. Works between other compounds, and the distance, are unchecked. About a fifth of the library was added after this comparison: most of its magnets, ordered alloys and semimetals, every crystal of over 24 atoms, and those with Pr, Nd or a noble gas.", "properties": {"work of separation": {"bar": "missed, with an error in a change of 1.18 J/m², against a bar of 0.45 and 1.44 for predicting no change", "least_change_taken_as_resolved": "1.45 J/m²"}, "contact potential": {"bar": "missed, with an error in a change of 0.41 eV, against a bar of 0.30 and 0.82 for predicting no change", "least_change_taken_as_resolved": "0.45 eV"}}}, "warnings": ["Co₂Si is taken to have no magnetic order, and so has no spin here, whether or not r²SCAN would give it a moment.", "Nothing tests how far the two crystals would react in time, or whether this interface could be grown. Other faces, endings or oxygen contents can give very different values."], "substrate": {"formula": "Co2Si", "space_group": "Pnma", "lattice_lengths_A": [4.798, 3.659, 6.982], "face": "(001)", "cells_in_the_ending": 1, "outer_planes_before_relaxing": "CoSi, Co at 1.1 Å, Co at 1.5 Å, CoSi at 2.4 Å", "on_the_relaxed_bare_face": "each element's outermost atom lies at a depth of 0.0 Å for Co and 0.2 Å for Si", "bare_work_function_eV": 4.79}, "film": {"formula": "Fe3Al2Si4", "space_group": "Cmcm", "lattice_lengths_A": [3.621, 12.104, 9.961], "face": "(010)", "cells_in_the_ending": 1, "outer_planes_before_relaxing": "Al₂, Fe₃ at 1.1 Å, Si₂ at 1.5 Å, Si₂ at 2.3 Å", "on_the_relaxed_bare_face": "each element's outermost atom lies at a depth of 0.0 Å for Al, 1.0 Å for Fe and 1.4 Å for Si", "note": "The lattice lengths are the unstrained crystal's, and the bare levels the strained film's.", "bare_work_function_eV": 4.02}, "fit": "1 cell of Fe₃Al₂Si₄(010) on 2 of Co₂Si(001), with [100] along [010], in 35.1 Å² and 84 atoms; the film is strained by +1.1% and −3.7% in the plane and +0.5% along its normal", "values": {"work_of_separation_J_per_m2": 4.32, "shortest_distance_across_A": 2.26, "contact_potential_eV": -0.77}, "standard_errors": {}, "definitions": {"work_of_separation_J_per_m2": "The energy to part the interface into two relaxed slabs, with the film still strained.", "shortest_distance_across_A": "The shortest distance between an atom of the substrate and one of the film.", "contact_potential_eV": "The film's work function less the substrate's, on the bare faces that join."}, "search": ["the learned potential PET-MAD, with D3's dispersion, relaxed 30 placings of 3 pairs of endings, and has a work of separation of 4.77 J/m² for this one", "Co₂Si ends, before relaxing and in one cell of its face, in CoSi, Co at 1.1 Å, Co at 1.5 Å, CoSi at 2.4 Å", "Fe₃Al₂Si₄ ends, before relaxing and in one cell of its face, in Al₂, Fe₃ at 1.1 Å, Si₂ at 1.5 Å, Si₂ at 2.3 Å"], "other_endings": ["in the same DFT with Fe₃Al₂Si₄ ending in Si, Al₂Si at 1.2 Å, Fe₃ at 2.4 Å, Si₂ at 2.7 Å, which ranks 0.18 J/m² behind: contact potential +0.41 eV and work of separation 4.15 J/m², with a bare work function of 5.20 eV for Fe₃Al₂Si₄ and Si–Co nearest across (its joined cell's furthest atom, of Si, moved 0.35 Å)", "in the same DFT with Fe₃Al₂Si₄ ending in Al₂Si, Fe₃ at 1.2 Å, Si₂ at 1.6 Å, Si₂ at 2.5 Å, which ranks 0.30 J/m² behind: contact potential −0.80 eV and work of separation 3.90 J/m², with a bare work function of 3.99 eV for Fe₃Al₂Si₄ and Si–Co nearest across (its joined cell's furthest atom, of Si, moved 1.96 Å; less sure, for a rearranged joined cell and the start of a reaction or of mixing)"], "bonding": "shortest distance across 2.26 Å (Al–Co, the film's atom first); contacts within 1.17 times their covalent radii and 0.7 Å of both atoms' shortest: Al–Co 17.1 per nm² at 2.26–2.40 Å, Si–Co 5.7 per nm² at 2.27–2.29 Å, Fe–Si 8.5 per nm² at 2.37–2.84 Å, Al–Si 11.4 per nm² at 2.59–2.71 Å, Fe–Co 14.2 per nm² at 2.70–2.79 Å", "structure": {"cell_A": [[3.659, 0.0, 0.0], [0.0, 9.595, 0.0], [0.0, 0.0, 40.32]], "symbols": "Co Si Co Co Si Co Co Si Co Co Si Co Co Si Co Co Si Co Co Si Co Co Si Co Co Si Co Co Si Co Co Si Co Co Si Co Co Si Co Co Si Co Co Si Co Co Si Co Si Si Al Al Fe Fe Fe Si Si Si Si Si Si Fe Fe Fe Al Al Si Si Al Al Fe Fe Fe Si Si Si Si Si Si Fe Fe Fe Al Al", "substrate_atoms": 48, "positions_from_the_learned_potential_A": [[0.91, 1.4, 7.44], [0.91, 3.73, 7.59], [2.74, 0.18, 8.36], [2.74, 2.61, 8.71], [0.91, 1.5, 9.62], [0.91, 3.97, 9.89], [2.74, 0.81, 10.73], [2.74, 3.32, 11.01], [0.92, 2.22, 11.83], [0.91, 4.62, 12.26], [2.74, 0.95, 13.02], [2.74, 3.22, 13.31], [0.91, 1.57, 14.22], [0.91, 3.84, 14.5], [2.74, 0.17, 15.24], [2.74, 2.59, 15.71], [0.92, 1.44, 16.46], [0.92, 4.0, 16.83], [2.74, 0.81, 17.58], [2.75, 3.36, 17.96], [0.92, 2.21, 18.73], [0.91, 4.63, 19.3], [2.75, 0.94, 19.77], [2.75, 3.29, 20.3], [0.91, 6.2, 7.44], [0.91, 8.53, 7.59], [2.74, 4.98, 8.36], [2.74, 7.41, 8.71], [0.91, 6.3, 9.62], [0.91, 8.77, 9.89], [2.74, 5.61, 10.73], [2.74, 8.12, 11.01], [0.92, 7.02, 11.83], [0.91, 9.42, 12.26], [2.74, 5.75, 13.02], [2.74, 8.02, 13.31], [0.91, 6.37, 14.22], [0.91, 8.64, 14.5], [2.74, 4.98, 15.3], [2.75, 7.36, 15.72], [0.92, 6.26, 16.57], [0.91, 8.73, 16.73], [2.74, 5.64, 17.77], [2.75, 8.08, 17.96], [0.92, 6.98, 18.9], [0.92, 9.39, 18.98], [2.74, 5.77, 20.16], [2.75, 8.08, 20.31], [2.75, 5.66, 32.88], [2.75, 0.88, 31.72], [0.92, 7.1, 31.76], [0.92, 4.22, 31.76], [2.75, 5.66, 30.56], [0.92, 2.05, 30.5], [0.92, 9.29, 30.5], [2.75, 3.39, 30.2], [2.75, 7.94, 30.2], [2.75, 0.87, 29.4], [0.92, 5.67, 29.25], [0.92, 3.15, 28.49], [0.92, 8.18, 28.49], [2.75, 4.48, 28.11], [2.75, 6.85, 28.11], [0.92, 0.87, 28.06], [2.75, 9.1, 27.04], [2.75, 2.23, 27.04], [0.92, 5.67, 26.87], [0.92, 0.87, 25.8], [2.75, 7.0, 25.59], [2.75, 4.34, 25.59], [0.92, 5.67, 24.5], [2.75, 2.08, 24.54], [2.75, 9.27, 24.55], [0.92, 3.41, 24.16], [0.92, 7.94, 24.16], [0.92, 0.89, 23.47], [2.75, 5.67, 22.95], [2.75, 3.17, 22.56], [2.75, 8.16, 22.57], [0.92, 4.45, 22.01], [0.92, 6.9, 22.03], [2.75, 0.88, 22.12], [0.92, 9.16, 21.22], [0.92, 2.19, 21.12]], "relaxed_positions_A": [[0.91, 1.4, 7.44], [0.91, 3.73, 7.59], [2.74, 0.18, 8.36], [2.74, 2.61, 8.71], [0.91, 1.5, 9.62], [0.91, 3.97, 9.89], [2.74, 0.81, 10.73], [2.74, 3.32, 11.01], [0.92, 2.22, 11.83], [0.91, 4.62, 12.26], [2.74, 0.95, 13.02], [2.74, 3.22, 13.31], [0.91, 1.57, 14.22], [0.91, 3.84, 14.5], [2.74, 0.19, 15.26], [2.74, 2.62, 15.73], [0.92, 1.46, 16.48], [0.92, 4.01, 16.84], [2.75, 0.81, 17.6], [2.75, 3.38, 18.01], [0.92, 2.19, 18.76], [0.92, 4.63, 19.35], [2.75, 0.93, 19.81], [2.75, 3.26, 20.33], [0.91, 6.2, 7.44], [0.91, 8.53, 7.59], [2.74, 4.98, 8.36], [2.74, 7.41, 8.71], [0.91, 6.3, 9.62], [0.91, 8.77, 9.89], [2.74, 5.61, 10.73], [2.74, 8.12, 11.01], [0.92, 7.02, 11.83], [0.91, 9.42, 12.26], [2.74, 5.75, 13.02], [2.74, 8.02, 13.31], [0.91, 6.37, 14.22], [0.91, 8.64, 14.5], [2.74, 5.01, 15.31], [2.74, 7.38, 15.73], [0.92, 6.27, 16.58], [0.92, 8.76, 16.73], [2.75, 5.66, 17.79], [2.75, 8.08, 17.98], [0.92, 6.96, 18.96], [0.92, 9.37, 19.0], [2.75, 5.75, 20.24], [2.75, 8.07, 20.33], [2.75, 5.66, 32.96], [2.75, 0.89, 31.8], [0.91, 7.1, 31.84], [0.92, 4.23, 31.84], [2.74, 5.67, 30.64], [0.92, 2.05, 30.58], [0.91, 9.29, 30.58], [2.74, 3.39, 30.28], [2.74, 7.94, 30.28], [2.75, 0.87, 29.47], [0.92, 5.67, 29.33], [0.92, 3.16, 28.57], [0.92, 8.18, 28.57], [2.75, 4.48, 28.19], [2.75, 6.86, 28.19], [0.92, 0.87, 28.14], [2.75, 9.1, 27.11], [2.75, 2.24, 27.11], [0.92, 5.67, 26.94], [0.92, 0.87, 25.87], [2.75, 7.0, 25.65], [2.75, 4.34, 25.65], [0.92, 5.67, 24.52], [2.75, 2.08, 24.59], [2.75, 9.26, 24.59], [0.92, 3.4, 24.2], [0.92, 7.95, 24.21], [0.92, 0.88, 23.55], [2.75, 5.66, 22.97], [2.75, 3.18, 22.6], [2.75, 8.15, 22.61], [0.92, 4.43, 22.04], [0.92, 6.9, 22.08], [2.75, 0.87, 22.18], [0.92, 9.14, 21.25], [0.92, 2.18, 21.16]], "largest_force_eV_per_A": 0.025}, "notes_on_the_results": {"warnings": ["Co₂Si relaxed to a volume 6% under that of the measured structure from which it started."]}, "run_times": ["structure search with the learned potential PET-MAD and D3 (84 atoms): 171 s on 16 vCPUs (AMD EPYC).", "r²SCAN+rVV10 relaxation of a slab in our DFT code, 7 runs (36 to 84 atoms): 43 to 180 s each on 16 vCPUs (AMD EPYC, Intel Xeon).", "r²SCAN+rVV10 single point of a slab in our DFT code, 7 runs (36 to 84 atoms): 29 to 261 s each on 16 vCPUs (AMD EPYC)."]}